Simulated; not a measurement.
{"series": "B in place of Al at the dislocations of AlSb", "what_changes": "the dislocation", "about": "These values are gathered from the members' own records, and the series may have further members that aren't given here. A pair of members is compared in the methods that have both. The methods disagree on it if two put it in opposite orders, each by more than any stated margin, and it's otherwise too close to tell if one is within that margin. Signs are counted likewise. A percentage is null where the mean size is within the margin. Agreement between methods doesn't show that they're right.", "quantities": [{"quantity": "the binding energy at the best place found, with the Fermi level at mid-gap unless a note says otherwise, in eV (positive for attraction)", "methods_and_checks": ["Plane-wave PAW DFT, on periodic arrays of dislocations 1 to 4 nm apart. r²SCAN relaxed the structures, and the other methods are single points. This kind of calculation missed its small check against measurements. In Si, r²SCAN binds neutral O 44% and neutral B 90% more strongly than measured, and neutral Au 53% more weakly, though measurements average over sites. A weaker check of sites, mostly against images of nitride alloys, passed with 9 of 10: in eight cases in GaN, AlN and diamond (four from one experiment) r²SCAN puts the solute on the observed side of the core, as its size alone would, and in GaN it picks the dislocation that gathers more Al, but not the one that gathers more Mg. Binding energies in other hosts, and the charge levels, are unchecked."], "members": [{"member": "30° Shockley partial (Al core)", "r²SCAN": 0.53, "HSE06": 0.5, "dielectric-dependent r²SCAN hybrid": 0.54}, {"member": "30° Shockley partial (Sb core)", "r²SCAN": 0.27, "HSE06": 0.28, "dielectric-dependent r²SCAN hybrid": 0.28}, {"member": "90° Shockley partial (Al core; double period)", "r²SCAN": 0.45, "HSE06": 0.43, "dielectric-dependent r²SCAN hybrid": 0.46}, {"member": "90° Shockley partial (Sb core; double period)", "note": "Its Fermi level is 40% of the way up the gap. Its record lists doubts.", "r²SCAN": 0.4, "HSE06": 0.41, "dielectric-dependent r²SCAN hybrid": 0.41}], "agreement": {"margin": 0.03, "all methods": {"on_each_member's_sign": {"agree": 4, "disagree": 0}, "on_each_pair's_order": {"agree": 5, "disagree": 0, "too_close_to_tell": 1}}, "HSE06 against r²SCAN": {"on_each_member's_sign": {"agree": 4, "disagree": 0}, "on_each_pair's_order": {"agree": 5, "disagree": 0, "too_close_to_tell": 1}, "mean_difference": -0.0075, "mean_absolute_difference_as_percent_of_the_mean_size": 4.2, "mean_absolute_difference_in_changes_between_members_as_percent_of_their_mean_size": 18.1}, "dielectric-dependent r²SCAN hybrid against r²SCAN": {"on_each_member's_sign": {"agree": 4, "disagree": 0}, "on_each_pair's_order": {"agree": 6, "disagree": 0}, "mean_difference": 0.01, "mean_absolute_difference_as_percent_of_the_mean_size": 2.4, "mean_absolute_difference_in_changes_between_members_as_percent_of_their_mean_size": 0.0}}}]}